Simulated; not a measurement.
{"formula": "Ca2Rh5AlSi2", "space_group": "P4/mbm", "property": "orbital make-up of the electronic states", "method": {"name": "r²SCAN, with Löwdin's projections of the states", "program": "our DFT code", "known_error": "In our tests on 61 crystals, our DFT code and VASP agreed within 0.05 eV on a centre and 1 point on a share nine times in ten, but another choice of orbitals often changes a share by 10 to 60% of itself, and typically moves a centre by 0.1 eV, or by 0.3 for an early metal's d and 0.7 for a metal's p."}, "notes": ["Our DFT code projects the states on free atoms' orbitals, made orthogonal by Löwdin's method, and our own script averages over energy, so counts and shares are approximate.", "A shell's centre is the mean energy of the middle 80% of its filled states, over all its element's atoms, and its marks are the means around their 10% and 90% points. Its count includes its share of the bonds, so a formally empty shell has one too.", "Energies are from the Fermi level, and states are counted down to −12 eV, or −17 for Al 3p and Si 3p. A shell may have gaps between its marks, so its centre is a mean and needn't be a level. Weight in a distant band can pull a mark far out, and the centre too.", "Densities of states are of both spins, and are converged to about 5%, except beside narrow peaks and in dips. Those at the Fermi level are averaged over about 0.1 eV, so beside a steep edge they take in its tail.", "The rest of the states lies in shells that aren't named, such as most elements' outer s, or in no orbital, as between the atoms. Most metals' empty p shells aren't projected on, so their neighbours' counts and shares take in part of that weight.", "The empty d shell of Ca is projected on for the shares, and not for the counts.", "The d shell of Ca is wide enough to take in part of the neighbours' states, so its weight at the Fermi level can be too high."], "values": {"filled_shells": {"Rh 4d": {"electrons_per_atom": 8.6, "centre_eV": -2.8, "lower_mark_eV": -4.9, "upper_mark_eV": -1.3}, "Al 3p": {"electrons_per_atom": 2.2, "centre_eV": -3.15, "lower_mark_eV": -5.9, "upper_mark_eV": -0.9}, "Si 3p": {"electrons_per_atom": 2.8, "centre_eV": -4.35, "lower_mark_eV": -6.3, "upper_mark_eV": -1.3}}, "states_at_the_fermi_level_per_eV_per_atom": 0.26, "mean_states_per_eV_per_atom_in_ranges_from_the_fermi_level": {"−1.5 to 0 eV": 0.54, "−0.3 to 0 eV": 0.33, "0 to 0.3 eV": 0.21, "0 to 1.5 eV": 0.39}, "shares_at_the_fermi_level_percent": {"Rh 4d": 59, "Si 3p": 14, "Ca 3d": 9, "Al 3p": 7, "the rest": 11}, "states_at_the_fermi_level_per_eV_per_atom_of_its_element": {"Ca 3d": 0.11, "Rh 4d": 0.3, "Al 3p": 0.18, "Si 3p": 0.18}}, "structure": {"cell": {"a": 9.965, "c": 3.166}, "sites": [["Ca", "4g", 0.173, 0.673, 0], ["Rh", "2c", 0, 0.5, 0.5], ["Rh", "8j", 0.0677, 0.2067, 0.5], ["Al", "2a", 0, 0, 0], ["Si", "4g", 0.3724, 0.8724, 0]], "relaxed_in": "r²SCAN", "starting_structure": "a calculated one from the Alexandria database"}, "ground_state": {"method": "r²SCAN", "program": "our DFT code", "energy_above_hull_meV_per_atom": 41, "magnetic_order": "none"}, "notes_on_the_results": {"notes": ["Within 1.5 eV of the Fermi level the density of states, per eV and atom and averaged over about 0.1 eV, is highest (1.40) at −1.45 eV. Within 1.5 eV of the Fermi level it is lowest (0.20) at +0.20 eV."]}, "run_times": {"this_property": ["Our DFT code, r²SCAN single point with density of states, 2 runs (20 atoms, 176 k-points, 1,029-point k-mesh for the density of states): 38 to 60 s each on 16 vCPUs (Intel Xeon).", "Of these, the runs added for the analysis of the shells (methods run: r²SCAN) used 10 vCPU-minutes.", "Of these, the runs added for the analysis of the Fermi level (methods run: r²SCAN) used 16 vCPU-minutes.", "A calculation may also rest on runs that weren't added for it."]}}